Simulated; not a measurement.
{"formula": "SrGeF4", "space_group": "P4/nmm", "property": "spin–orbit splittings at the band edges", "method": {"name": "r²SCAN with spin–orbit coupling", "program": "dft", "known_error": "In our tests on 11 semiconductors with no atom heavier than tellurium, r²SCAN's split-off energies were typically 5% under the measured ones (in Carrier and Wei, arXiv:cond-mat/0403409), while its gaps are usually too narrow, and its spin splittings have had only one test against measurement (Sakano et al., arXiv:1205.3005)."}, "notes": ["The bands, and so the gap, were made self-consistent with spin–orbit coupling, with no atom moved.", "The crystal has an inversion, which with time reversal keeps every level twofold, so no band's spins are split.", "Coordinates of k are in the reciprocal axes of the conventional cell.", "The remaining notes are on the crystal's structure and ground state.", "The gap of a halide in r²SCAN+rVV10 is typically 25 to 35% too narrow, by our tests."], "values": {"r²SCAN_gap_without_the_coupling_eV": 4.62, "r²SCAN_gap_with_the_coupling_eV": 4.61, "valence_top_at": "near k = (0.44, 0.44, 0.06)", "conduction_bottom_at": "M", "valence_spin_splitting_meV": 0, "valence_spin_splitting_coefficient_α_eV_Å": 0, "conduction_spin_splitting_meV": 0, "conduction_spin_splitting_coefficient_α_eV_Å": 0}, "structure": {"origin_choice": 2, "cell": {"a": 4.139, "c": 9.845}, "sites": [["Sr", "2c", 0.25, 0.25, 0.1365], ["Ge", "2c", 0.25, 0.25, 0.6253], ["F", "2a", 0.75, 0.25, 0], ["F", "2c", 0.25, 0.25, 0.8145], ["F", "4f", 0.75, 0.25, 0.3205]], "relaxed_in": "r²SCAN+rVV10", "starting_structure": "a guess, made by putting other elements into a known structure and scaling its cell"}, "ground_state": {"method": "r²SCAN+rVV10", "program": "dft", "energy_above_hull_meV_per_atom": 86, "magnetic_order": "none"}, "notes_on_the_results": {"notes": ["Without the coupling, neither edge is a threefold level that lies clear of the other bands, so no split-off energy is given."]}, "run_times": {"this_property": ["r²SCAN single point, 2 runs (12 atoms): 6 s (64 k-points) and 8 s (256 k-points) on 4 vCPUs (AMD EPYC).", "r²SCAN single point with band energies, 4 runs (12 atoms, 64 k-points): from 7 s (bands at 17 k-points) to 11 s (bands at 59 k-points) on 4 vCPUs (AMD EPYC), summing to 33 s.", "r²SCAN+SOC single point with band energies (12 atoms, 64 k-points, with a search for the band edges over many further k-points): 10 s on 16 vCPUs (AMD EPYC).", "Together these used 5.8 vCPU-minutes."]}}